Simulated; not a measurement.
{"formula": "IrAu3Zn6", "space_group": "P2_1/m", "property": "relaxed structure and formation energy", "method": {"name": "r²SCAN", "program": "dft", "known_error": "On alloys and other crystals with few anions or none in our tests, it missed measured formation enthalpies by 0.05 eV per atom and volumes by 1.5% on average. Its competing phases and elements may have used any of our builds. Put on one zero, their energies agreed within 0.13 meV per atom in nine of ten, but about one magnetic run in fifty ended in another state."}, "notes": ["A learned potential took the relaxation's first steps, and DFT finished it. No distortion of lower symmetry was looked for, except any that an order of spins or orbitals brings, so the crystal may be unstable against one.", "The values with spin–orbit coupling rest on a further run, with no atom moved. All the others leave it out.", "The hull is built from a list of measured and predicted phases of these elements, in the same method. Most of those were relaxed by a learned potential and then loosely by DFT, which in a few left the potential's cell as it was.", "In our tests the cohesive energies of 22 transition metals missed by 0.4 eV per atom on average, and a compound carries its elements' errors in proportion.", "The states at the Fermi level are averaged over about 0.1 eV.", "A label such as Au1 counts that element's sites, in the structure's order.", "The formation energy is relative to fcc Ir, fcc Au and hcp Zn.", "Our list of phases has no other structure of this formula, so none was compared."], "values": {"formation_energy_eV_per_atom": -0.203, "energy_above_hull_meV_per_atom": 47, "cohesive_energy_eV_per_atom": 2.83, "band_gap_eV": 0.0, "states_at_fermi_level_per_eV_per_atom": 0.25, "unenhanced_sommerfeld_coefficient_mJ_per_K2_per_mol_of_atoms": 0.59, "density_g_per_cm3": 12.99, "volume_Å3_per_atom": 15.02, "magnetic_order": "none", "formation_energy_with_spin_orbit_eV_per_atom": -0.203, "band_gap_with_spin_orbit_eV": 0.0, "states_at_fermi_level_with_spin_orbit_per_eV_per_atom": 0.25, "dimensions_of_bonding": 3, "is_polar": false, "nearest_neighbours_Å": {"Ir–Zn": 2.56, "Zn–Zn": 2.62, "Au–Zn": 2.66}, "neighbours": {"Ir": "10 Zn at 2.56 to 2.72 Å", "Au1": "10 Zn at 2.67 to 3.09 Å and 2 Au at 3.05 Å", "Au2 and Au3": "8 Zn at 2.66 to 2.91 Å and 4 Au at 2.88 to 3.05 Å", "Zn1": "3 Ir (2 at 2.59 and 1 at 2.68 Å), 5 Zn (1 at 2.62, 2 at 2.75 and 2 at 3.08 Å) and 4 Au (2 at 2.74, 1 at 2.75 and 1 at 3.09 Å)", "Zn2": "1 Ir at 2.56 Å, 5 Au at 2.66 to 2.81 Å and 6 Zn (2 at 2.74, 2 at 2.90 and 2 at 3.02 Å) [cuboctahedron]", "Zn3": "7 Au at 2.70 to 2.80 Å and 5 Zn (2 at 2.87, 1 at 2.93 and 2 at 3.02 Å) [cuboctahedron]", "Zn4": "3 Ir (1 at 2.62 and 2 at 2.65 Å), 5 Zn (1 at 2.62, 2 at 2.75 and 2 at 2.90 Å) and 4 Au (1 at 2.75, 1 at 2.77 and 2 at 2.91 Å)", "Zn5": "8 Zn at 2.62 to 2.93 Å, 2 Ir at 2.72 Å and 2 Au at 2.94 Å [cuboctahedron]", "Zn6": "1 Ir at 2.59 Å, 7 Zn at 2.66 to 3.08 Å and 4 Au (1 at 2.67, 1 at 2.68 and 2 at 2.69 Å)"}, "shortest_distances_of_other_pairs_Å": {"Ir–Ir": 3.15, "Ir–Au": 3.36}, "lowest_mixture_of_other_formulas": [{"formula": "AuZn", "space_group": "P2_13", "share_of_atoms": 0.6, "formation_energy_eV_per_atom": -0.232, "structure_is_by_analogy": true}, {"formula": "Ir3Zn10", "space_group": "Cm", "share_of_atoms": 0.3, "formation_energy_eV_per_atom": -0.266, "structure_is_by_analogy": true}, {"formula": "Ir4Zn9", "space_group": "I4/mmm", "share_of_atoms": 0.1, "formation_energy_eV_per_atom": -0.305, "structure_is_from": "our own calculations"}], "energy_above_that_mixture_meV_per_atom": 47}, "structure": {"cell": {"a": 8.129, "b": 4.103, "c": 9.086, "beta": 97.51}, "sites": [["Ir", "2e", 0.0469, 0.25, 0.3804], ["Au", "2e", 0.2473, 0.25, 0.0136], ["Au", "2e", 0.4648, 0.25, 0.6025], ["Au", "2e", 0.6551, 0.25, 0.2085], ["Zn", "2e", 0.1467, 0.25, 0.6737], ["Zn", "2e", 0.3406, 0.25, 0.3063], ["Zn", "2e", 0.5462, 0.25, 0.9032], ["Zn", "2e", 0.7744, 0.25, 0.5055], ["Zn", "2e", 0.8694, 0.25, 0.7924], ["Zn", "2e", 0.9449, 0.25, 0.0979]], "relaxed_in": "r²SCAN", "before_relaxation": {"source": "a calculated one from the Alexandria database", "space_group": "P2_1/m", "cell": {"a": 8.399, "b": 4.081, "c": 9.148, "beta": 96.12}, "sites": [["Ir", "2e", 0.0525, 0.25, 0.3839], ["Au", "2e", 0.2443, 0.25, 0.0141], ["Au", "2e", 0.4576, 0.25, 0.6008], ["Au", "2e", 0.6531, 0.25, 0.2041], ["Zn", "2e", 0.1424, 0.25, 0.6793], ["Zn", "2e", 0.3426, 0.25, 0.3063], ["Zn", "2e", 0.5469, 0.25, 0.9016], ["Zn", "2e", 0.7741, 0.25, 0.5012], ["Zn", "2e", 0.8632, 0.25, 0.7908], ["Zn", "2e", 0.9462, 0.25, 0.1022]]}}, "notes_on_the_results": {"notes": ["The AuZn in the mixture lies 10 meV per atom below a measured form, which is in space group Pm-3m (COD 1510322).", "No lower state came from starting with parallel or opposed spins."]}, "run_times": {"relaxation_and_ground_state": ["The learned potential PET-MAD, first guess at the structure, which DFT may not use (20 atoms): 8 s on 4 vCPUs (AMD EPYC).", "r²SCAN single point (20 atoms, 36 k-points, spin-polarised): 24 s on 4 vCPUs (Intel Xeon).", "r²SCAN single point, 12 runs: from 8 s (20 atoms, 120 k-points, light settings) to 82 s (40 atoms, 60 k-points, spin-polarised, light settings) on 16 vCPUs, summing to 6.1 min.", "r²SCAN relaxation, 2 runs (20 atoms): 24 s (294 k-points, 5 steps) and 28 s (140 k-points, 6 steps) on 16 vCPUs.", "r²SCAN single point with band energies (20 atoms, 150 k-points, bands at 216 k-points): 44 s on 16 vCPUs (Intel Xeon).", "r²SCAN single point with density of states (20 atoms, 72 k-points, 576-point k-mesh for the density of states): 53 s on 16 vCPUs (Intel Xeon).", "r²SCAN+SOC single point with density of states (20 atoms, 72 k-points, 576-point k-mesh for the density of states): 3.0 min on 16 vCPUs (Intel Xeon).", "Together these used 3.1 vCPU-hours."]}}